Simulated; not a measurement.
{"formula": "MgSn3", "space_group": "Pm-3m", "property": "electric field gradients and quadrupole couplings", "method": {"name": "r²SCAN", "program": "dft", "known_error": "In our tests on 74 crystals, 83 quadrupole couplings of various elements lay typically 10% from the measured ones, and within 25% four times in five, though small ones can be far off."}, "notes": ["The gradients are for atoms at rest. Vzz is the tensor's principal value of largest size.", "Spin–orbit coupling is left out, which can move the gradients at and beside Sn. In our tests it moved some heavy elements' by next to nothing, and Bi's in Bi₂Se₃ by over half.", "The remaining notes are on the crystal's structure and ground state.", "r²SCAN puts grey tin, the reference for Sn, about 0.1 eV per atom too far below white tin, the metal (against the real difference in Mehl et al., arXiv:2010.07168). So a metal's formation energy can be about 0.1 eV too high for each Sn atom, as our fit to measured intermetallics also finds, with a wide scatter. That changes its energy above the hull only where elemental Sn is a competing phase."], "structure": {"cell": {"a": 4.672}, "sites": [["Mg", "1a", 0, 0, 0], ["Sn", "3c", 0, 0.5, 0.5]], "relaxed_in": "r²SCAN", "starting_structure": "a calculated one from the Materials Project"}, "values": {"sites": {"Mg": {"Vzz_1e21_V_per_m2": 0.0}, "Sn": {"Vzz_1e21_V_per_m2": 5.44, "asymmetry": 0.0, "Vzz_axis": "along ⟨100⟩"}}}, "ground_state": {"method": "r²SCAN", "program": "dft", "energy_above_hull_meV_per_atom": 186, "magnetic_order": "none"}, "notes_on_the_results": {"notes": ["Among the atoms of Sn, Vzz lies along 3 different directions.", "By Löwdin's projections, Sn's p orbital along the axis of Vzz holds 0.75 electrons, and the two across it 0.95 each on average. These counts move charge from anions to cations, so they compare only between sites with like neighbours, and to about 0.03 electron. In our tests an imbalance of under 0.2 electron followed the gradient poorly."]}, "run_times": {"this_property": ["r²SCAN single point with electric field gradients, 2 runs (4 atoms): 8 s (4,000 k-points) and 21 s (9,826 k-points) on 4 vCPUs (AMD EPYC).", "r²SCAN single point (4 atoms, 2,000 k-points): 7 s on 4 vCPUs (AMD EPYC).", "Together these used 2.4 vCPU-minutes."]}}